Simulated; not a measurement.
{"formula": "Rb2P2S6", "space_group": "Immm", "property": "Seebeck coefficient against doping and temperature", "of": {"carriers": "electrons"}, "method": {"name": "Boltzmann equation at a constant relaxation time, on HSE06's bands with spin–orbit coupling, as our own script fitted them to its levels and r²SCAN's", "program": "The DFT code and BoltzTraP2 26.3.1", "known_error": "In our only tests with gaps over 1 eV in r²SCAN, on three oxides and TiCoSb, whose gaps reach 2.2 eV, it fell short of all 14 measured coefficients, typically by a third."}, "notes": ["BoltzTraP2 interpolated the bands from 159 k-points that symmetry leaves distinct, and misses further points near the edges by about 1 meV.", "Each mass is that of one parabolic band with as many electrons and the same conductivity or Seebeck coefficient.", "The values without an axis are for grains of all orientations side by side.", "While one sign of carrier conducts, the coefficient depends on how the relaxation time changes with energy, and not on its length. The second set of values has scattering in proportion to the density of states, which in doped crystals missed measurements by more, nearly always falling short, and sometimes had the wrong sign.", "The highest power factor is sought among the dopings of 10¹⁷ to 10²¹ per cm³ that give the coefficient the carriers' own sign, and leave the Fermi level within 0.5 eV of the gap.", "Doping only moves the Fermi level in the static crystal's bands, which is crude at 10²¹ per cm³. Phonon drag and polarons are left out, and whether the crystal can be so doped or so heated isn't calculated.", "The remaining notes are on the crystal's structure and ground state.", "The gap in r²SCAN+rVV10 is typically 20 to 30% too narrow, by our tests."], "structure": {"cell": {"a": 6.932, "b": 8.335, "c": 9.225}, "sites": [["Rb", "4g", 0, 0.2632, 0], ["P", "4i", 0, 0, 0.34], ["S", "4h", 0, 0.1876, 0.5], ["S", "8m", 0.2445, 0, 0.2304]], "relaxed_in": "r²SCAN+rVV10", "starting_structure": "a calculated one from the Materials Project"}, "values": {"net_doping_per_cm3": [1e+18, 1e+19, 1e+20, 1e+21], "seebeck_coefficient_microvolt_per_K": {"300 K": [-565, -368, -184, -48], "600 K": [-655, -457, -262, -86], "900 K": [-696, -498, -300, -110]}, "seebeck_coefficient_with_scattering_by_density_of_states_microvolt_per_K": {"300 K": [-497, -301, -123, -37], "600 K": [-599, -402, -211, -62], "900 K": [-653, -455, -260, -84]}, "seebeck_coefficient_by_axis_microvolt_per_K": {"a": {"300 K": [-569, -372, -188, -48], "600 K": [-657, -458, -263, -82], "900 K": [-693, -495, -297, -102]}, "b": {"300 K": [-547, -350, -165, -58], "600 K": [-647, -449, -257, -100], "900 K": [-701, -503, -307, -127]}, "c": {"300 K": [-566, -370, -185, -47], "600 K": [-655, -457, -262, -86], "900 K": [-697, -499, -302, -113]}}, "conductivity_over_relaxation_time_1e18_per_ohm_m_s": {"300 K": [0.034, 0.34, 3.2, 22], "600 K": [0.027, 0.27, 2.6, 21], "900 K": [0.023, 0.23, 2.2, 18]}, "conductivity_over_relaxation_time_by_axis_1e18_per_ohm_m_s": {"a": {"300 K": [0.04, 0.4, 3.8, 28], "600 K": [0.033, 0.33, 3.2, 25], "900 K": [0.028, 0.28, 2.7, 22]}, "b": {"300 K": [0.012, 0.12, 1.1, 6.4], "600 K": [0.0086, 0.086, 0.81, 6.3], "900 K": [0.0072, 0.072, 0.7, 5.9]}, "c": {"300 K": [0.05, 0.5, 4.7, 33], "600 K": [0.04, 0.4, 3.9, 30], "900 K": [0.034, 0.34, 3.3, 27]}}, "fermi_level_above_the_conduction_band_bottom_eV": {"300 K": [-0.11, -0.04, 0.03, 0.17], "600 K": [-0.27, -0.15, -0.03, 0.15], "900 K": [-0.46, -0.28, -0.1, 0.13]}, "conductivity_mass_in_electron_masses": {"300 K": [0.83, 0.83, 0.88, 1.3], "600 K": [1.0, 1.0, 1.1, 1.4], "900 K": [1.2, 1.2, 1.3, 1.6]}, "seebeck_mass_in_electron_masses": {"300 K": [1.7, 1.7, 1.8, 1.6], "600 K": [1.7, 1.7, 1.7, 1.5], "900 K": [1.6, 1.6, 1.6, 1.3]}, "highest_power_factor_over_relaxation_time_1e10_W_per_m_K2_s": {"300 K": 11, "600 K": 22, "900 K": 28}, "doping_at_that_power_factor_per_cm3": {"300 K": 2e+20, "600 K": 3e+20, "900 K": 4e+20}, "seebeck_coefficient_at_that_power_factor_microvolt_per_K": {"300 K": -142, "600 K": -170, "900 K": -182}, "gap_of_these_bands_eV": 2.74}, "ground_state": {"method": "r²SCAN+rVV10", "program": "dft", "energy_above_hull_meV_per_atom": 0, "magnetic_order": "none"}, "notes_on_the_results": {"notes": ["The bands are r²SCAN's, corrected by a fit to HSE06's own levels at 47 k-points. Near the edges the fit misses a point that is left out of it by about 1 meV, on average.", "The bands have a gap of 2.74 eV, against a gap of 2.01 eV in r²SCAN with spin–orbit coupling.", "Within 0.3 eV of their bottom, the conduction bands have minima at the zone-boundary point k = (0, 0.5, 0.5) (2 valleys). Here k is in the reciprocal axes of the conventional cell. Valleys with a barrier of under 15 meV between them count as one."]}, "run_times": {"this_property": ["r²SCAN single point, 2 runs (10 atoms): 4 s (45 k-points) and 7 s (144 k-points) on 4 vCPUs (AMD EPYC).", "r²SCAN single point with band energies, 2 runs (10 atoms, 45 k-points): 7 s (bands at 53 k-points) and 7 s (bands at 16 k-points) on 4 vCPUs (AMD EPYC).", "r²SCAN+SOC single point with band energies, 5 runs (10 atoms, 45 k-points): from 7 s (bands at 8 k-points) to 22 s (bands at 98 k-points) on 16 vCPUs (AMD EPYC), summing to 63 s.", "Gaussian-process model of a hybrid's correction to the bands, 3 runs: 1 to 2 s each on 4 vCPUs (AMD EPYC), summing to 5 s.", "HSE06+SOC single point with band energies, 2 runs (10 atoms, 3×3×3 k-mesh, light settings): 54 s (bands at 22 k-points) and 54 s (bands at 17 k-points) on 16 vCPUs (AMD EPYC).", "BoltzTraP2, band interpolation and Boltzmann transport (10 atoms, 10 bands, 159 irreducible k-points): 7 s on 4 vCPUs (AMD EPYC).", "BoltzTraP2, band interpolation and search for valleys (10 atoms, 10 bands, 159 irreducible k-points): 2 s on 4 vCPUs (AMD EPYC).", "Together these used 48 vCPU-minutes."]}}